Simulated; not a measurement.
{"formula": "CsBaCuF6", "space_group": "C2/m", "property": "effective masses", "method": {"name": "r²SCAN without spin–orbit coupling or phonons, as the bare bands' conductivity masses, averaged over each edge's carriers at 300 K", "program": "The DFT code and BoltzTraP2 26.3.1"}, "notes": ["A carrier's mass is the harmonic mean over directions.", "The distance to the next band is the least at one k-point, among the states within 0.1 eV of the edge.", "The moments are held in their order, which a real crystal may have lost at 300 K. Another order, even of nearly the same energy, can halve or double a heavy mass.", "Values are capped at 50 mₑ. A heavier mass is only rough, and the interpolation's noise can make it far too light.", "The remaining notes are on the crystal's structure and ground state.", "r²SCAN can choose the wrong magnetic order, or give one to a crystal that really has none."], "caution": "Some of these results are doubtful; see the notes after them.", "values": {"electron_mass_mₑ": "over 50", "electron_masses_by_direction_mₑ": {"at 10° from the normal to the bc plane": 47, "along b": "over 50", "at 10° from c": "over 50"}, "electron_density_of_states_mass_mₑ": 19, "effective_density_of_conduction_states_at_300_K_per_cm3": 2e+21, "distance_to_the_next_conduction_band_of_its_spin_eV": 0.0, "hole_mass_mₑ": 29, "hole_masses_by_direction_mₑ": {"at 2° from c": 12, "at 2° from the normal to the bc plane": "over 50", "along b": "over 50"}, "hole_density_of_states_mass_mₑ": 17, "effective_density_of_valence_states_at_300_K_per_cm3": 1.7e+21, "distance_to_the_next_valence_band_of_its_spin_eV": 0.0}, "structure": {"cell": {"a": 12.484, "b": 8.324, "c": 7.999, "beta": 125.43}, "sites": [["Cs", "4i", 0.3384, 0, 0.5555], ["Ba", "4e", 0.25, 0.25, 0], ["Cu", "2a", 0, 0, 0], ["Cu", "2c", 0, 0, 0.5], ["F", "4i", 0.0706, 0, 0.8428], ["F", "4i", 0.3809, 0, 0.1772], ["F", "8j", 0.1224, 0.1502, 0.592], ["F", "8j", 0.1231, 0.1635, 0.1656]], "relaxed_in": "r²SCAN", "starting_structure": "a calculated one from the Alexandria database"}, "ground_state": {"method": "r²SCAN", "program": "dft", "energy_above_hull_meV_per_atom": 49, "magnetic_order": "antiferromagnetic", "kind_of_order_is_decided_in_this_method": false}, "notes_on_the_results": {"notes": ["Electrons: 47.4 mₑ at 10° from the normal to the bc plane, 67 along b and 85 at 10° from c, with a harmonic mean of 63. Their density-of-states mass, with all bands and valleys, is 18.6 mₑ. At the edge's own wavevector, the next band of its spin lies 0.04 eV higher. Among the states within 0.1 eV of the edge, that vertical distance falls to zero.", "Holes: 11.8 mₑ at 2° from c, 100 at 2° from the normal to the bc plane and 110 along b, with a harmonic mean of 29.1. Their density-of-states mass, with all bands and valleys, is 16.8 mₑ. At the edge's own wavevector, the next band of its spin lies 0.06 eV lower. Among the states within 0.1 eV of the edge, that vertical distance falls to zero.", "The gap of these bands, 1.15 eV, is well under HSE06's, 3.06, but HSE06 can overstate the gaps of such compounds, so either may be the nearer.", "The magnetic cell is twice as large as the crystal's primitive cell. That folds the bands, so the next band can be the same one, brought from another wavevector.", "The remaining notes are on the crystal's structure and ground state.", "The magnetic order is undecided, since the lowest states are too close to rank with confidence. The spins lie 7.5 Å or more apart and hardly couple, so they would be paramagnetic at all but the lowest temperatures.", "The gap depends on the order: in r²SCAN and on the same k-points, another state, with a net moment of 1.0 μB per formula unit, has a gap that is 0.13 eV narrower.", "Without a U, the gap in r²SCAN of a compound with moments on an open d shell can be several times too narrow."], "on_the_method": {"known_error": "We have no test on magnets or on bands as narrow as its electrons' and holes', whose masses depend strongly on the functional, and whose real carriers often hop as small polarons."}}, "run_times": {"this_property": ["r²SCAN single point with band energies, 7 runs (36 atoms, 64 k-points, spin-polarised): from 55 s (bands at 5 k-points) to 4.1 min (bands at 137 k-points) on 16 vCPUs, summing to 18 min.", "BoltzTraP2, band interpolation and Boltzmann transport (36 atoms, 18 bands, 126 irreducible k-points): 4 s on 4 vCPUs (AMD EPYC).", "Together these used 4.7 vCPU-hours."]}}